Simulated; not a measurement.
{"formula": "LuWO4", "space_group": "I4_1/a", "property": "relaxed structure and formation energy", "method": {"name": "r²SCAN+U (U = 3 eV on W)", "program": "dft", "known_error": "On oxides and halides with a U in our tests, it missed measured formation enthalpies by 0.03 eV per atom and volumes by 1% on average. Its competing phases and elements may have used one too. Put on one zero, their energies agreed within 0.13 meV per atom in nine of ten, but about one magnetic run in fifty ended in another state."}, "notes": ["The values with spin–orbit coupling rest on a further run, with no atom moved and the spins started along c. All the others leave it out.", "The hull is built from a list of measured and predicted phases of these elements, in the same method. Most of those were relaxed by a learned potential and then loosely by DFT, which in a few left the potential's cell as it was.", "The energies of the metals with a U, and of O₂, F₂ and Cl₂, each have a shift that is fitted to measured formation enthalpies.", "The formation energy is relative to hcp Lu (ferromagnetic in r²SCAN, unlike the real metal; the moments lower that metal by about 25 meV per Lu atom), W's fitted energy and O₂'s fitted energy.", "The relaxed crystal is itself among the listed phases, one from the Materials Project.", "Its gap is called direct or indirect in the zone of the magnetic cell, which is twice as large as the crystal's primitive cell and folds its bands.", "The formation energy isn't corrected for spin–orbit coupling.", "The gap in r²SCAN+U may be too narrow, but a U on Mo or W can also open a gap in a crystal that is really a metal.", "The magnetic orders were compared without spin–orbit coupling, which is strong on W, and can change which is lowest.", "r²SCAN+U can choose the wrong magnetic order, or give one to a crystal that really has none.", "A U can give moments to a compound with one d electron that really has none, as it does the metal SrVO₃, and VO₂, whose ions really pair."], "caution": "Some of these results are doubtful; see the notes after them.", "structure": {"origin_choice": 2, "cell": {"a": 5.154, "c": 10.831}, "sites": [["Lu", "4a", 0, 0.25, 0.125], ["W", "4b", 0, 0.25, 0.625], ["O", "16f", 0.1808, 0.0095, 0.2913]], "relaxed_in": "r²SCAN+U (U = 3 eV on W)", "before_relaxation": {"source": "a calculated one from the Alexandria database", "space_group": "I4_1/a", "origin_choice": 2, "cell": {"a": 5.181, "c": 10.822}, "sites": [["Lu", "4a", 0, 0.25, 0.125], ["W", "4b", 0, 0.25, 0.625], ["O", "16f", 0.1948, 0.0046, 0.2859]]}}, "values": {"formation_energy_eV_per_atom": -2.922, "energy_above_hull_meV_per_atom": 38, "band_gap_eV": 1.63, "gap_is_direct": false, "least_direct_gap_eV": 1.7, "density_g_per_cm3": 9.76, "volume_Å3_per_atom": 11.99, "magnetic_order": "antiferromagnetic", "kind_of_order_is_decided_in_this_method": true, "net_moment_μB_per_formula_unit": 0.0, "band_gap_with_spin_orbit_eV": 1.62, "dimensions_of_bonding": 3, "is_polar": false, "nearest_neighbours_Å": {"W–O": 1.87, "Lu–O": 2.25}, "neighbours": {"Lu": "8 O (4 at 2.25 and 4 at 2.38 Å) [LuO₈ triangular dodecahedron]", "W": "4 O at 1.87 Å [WO₄ tetrahedron, angles 104 to 122°]", "O": "1 W at 1.87 Å and 2 Lu at 2.25 and 2.38 Å"}, "shortest_distances_of_other_pairs_Å": {"Lu–W": 3.64, "Lu–Lu": 3.74, "W–W": 3.74}, "lowest_mixture_of_other_formulas": [{"formula": "Lu2WO6", "space_group": "P2/c", "share_of_atoms": 0.75, "formation_energy_eV_per_atom": -3.283, "structure_is_from": "the Materials Project"}, {"formula": "WO2", "space_group": "P4_2/mnm", "share_of_atoms": 0.25, "formation_energy_eV_per_atom": -1.988, "structure_is_from": "the Materials Project"}], "energy_above_that_mixture_meV_per_atom": 38}, "notes_on_the_results": {"notes": ["DFT reaches this structure both by itself and after a learned potential has taken the relaxation's first steps. Its relaxation looked for no distortion of lower symmetry, except any that an order of spins or orbitals brings. A separate calculation of its harmonic phonons, in the same method, gave an imaginary mode. That may mean that the crystal would distort at 0 K, but in a metal or a magnet it can also be only an error of that calculation. These values are for the structure as given.", "Through its 8 O, Lu shares edges with 4 Lu, and corners with 8 W. Through its 4 O, W shares corners with 8 Lu.", "Another structure of this formula, one from the Materials Project in space group P2/c, lies 29 meV per atom below the crystal. That structure has a formation energy of −2.950 eV per atom and 11.8 Å³ per atom, and is listed with 12 atoms in its primitive cell. On its own mesh of k-points, that structure's gap is 1.6 eV in r²SCAN+U (a full calculation may find another magnetic order, and a gap that differs by about 1 eV).", "Occupations of the d shells' natural orbitals, out of 1 for each spin, with U = 3 eV on W: W, majority 0.96, 0.37, 0.32 × 3 and minority 0.35, 0.31 × 2, 0.29, 0.21.", "The electrons with a U may settle in several states, and this is the lowest that a search found in this cell."]}, "run_times": {"relaxation_and_ground_state": ["The learned potential PET-MAD, first guess at the structure, which DFT may not use (12 atoms): 15 s on 4 vCPUs (AMD EPYC).", "r²SCAN+U single point, 12 runs: from 6 s (12 atoms, 75 k-points, light settings) to 17 s (12 atoms, 256 k-points, spin-polarised) on 4 vCPUs (AMD EPYC), summing to 2.3 min.", "r²SCAN+U single point, 5 runs (24 atoms, spin-polarised): from 9 s to 18 s (both of those: 64 k-points, light settings) on 16 vCPUs (AMD EPYC), summing to 68 s.", "r²SCAN+U search for the lowest filling of the orbitals, 3 runs (spin-polarised, light settings): from 25 s (24 atoms, 12 k-points) to 51 s (12 atoms, 16 k-points) on 4 vCPUs (AMD EPYC), summing to 1.8 min.", "r²SCAN+U relaxation, 2 runs (12 atoms, spin-polarised): 7 s (4×4×4 k-mesh, 5 steps) and 10 s (75 k-points, 6 steps) on 16 vCPUs (AMD EPYC).", "r²SCAN+U single point with band energies, 3 runs (24 atoms, spin-polarised): from 20 s (128 k-points, bands at 38 k-points) to 49 s (128 k-points, bands at 141 k-points) on 16 vCPUs, summing to 92 s.", "r²SCAN+U+SOC single point with band energies (24 atoms, 24 k-points, bands at 13 k-points): 2.2 min on 16 vCPUs (AMD EPYC).", "Together these used 99 vCPU-minutes."]}}